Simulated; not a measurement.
{"fragment": "I", "formula": "I", "covered_by": "Si*, 12 in the cell, or 8.9 a nm²", "face": "Mo₃Si(110)", "about": "Part of a network of reactions for the thermal atomic layer deposition of Mo3Si on itself. The slab was cut from the crystal at rev-vdW-DF2's lattice (a = 4.891 Å), and is 6.7 Å thick, with its lowest 44% of atoms held and Si outermost. In rev-vdW-DF2 it had the lowest surface energy of 15 endings of 5 low-index faces that aren't polar, each in its smallest cell, at chemical potentials midway between those of the film's equilibria with its two neighbouring solids. In rev-vdW-DF2's tests of this slab with Cl, CO and an adatom, a finer k-mesh than the energies' moved an energy of adsorption by up to 0.008 eV (0.5%), a wider cell (where the site was the same) by 0.005 eV (0.3%), and more held layers by 0.05 eV (3.1%), where the percentages are of those energies' mean size.", "method": "Plane-wave PAW DFT in our DFT code. rev-vdW-DF2 made the structures and vibrations, from starts that learned potentials proposed, and r²SCAN+rVV10, optB88-vdW and RPBE are single points on those structures. optB88-vdW is close kin to rev-vdW-DF2, so their agreement shows little. RPBE has no dispersion, so it binds large fragments too weakly, to the slab and to each other. A star marks what is adsorbed. Energies are electronic, with no zero-point energy unless they say so. PET-MAD ran with D3 dispersion. The slab is Mo48Si24, with its lowest 32 atoms held, in a cell of 1.35 nm² by 22.5 Å, with a dipole correction. Its k-mesh is 2×2 shifted for structures and 3×3 shifted for energies, which are extrapolated from a Gaussian smearing of 0.2 eV. Each energy had a search for lower electronic states. rev-vdW-DF2's also tested for a magnet, and the other methods have spin only where it found one. In a bond or a structure the slab's atoms are marked (s) and the layer's (l), and z is from the slab's highest atom under the layer alone. Atoms count as bonded within 1.22 times the sum of their covalent radii plus 0.1 Å, and hollows of different stacking aren't told apart. Wavenumbers are with the slab held still, so by the reduced mass the stretch of a bond to one of its atoms is too low, by up to about half where that atom is much the lighter. The layer is held still too, so the stretch of a heavy atom's bond to one of its light atoms can be several times too low. The layer serves as the surface. Its atoms stay near their places in the lowest arrangement found in which all touch the slab, and none of the slab's moves by over about 1.8 Å. Each energy is taken against that layer alone. Whatever the equation names is added to the whole layer. Whether such a layer would form, or last at a process's temperature, isn't tested here.", "the_layer_alone_in_rev-vdW-DF2": {"copies_by_their_bonds": {"Si to 3 Mo and 2 Si": 6, "Si to 2 Mo and 2 Si": 4, "Si to 3 Mo and 1 Si": 2}, "contacts_of_bonding_length_between_copies": {"Si–Si": 9}}, "known_errors": ["Against 9 binding energies of H, O and small molecules on Ru, Rh and Ir, derived from measurements, the mean absolute error was 0.33 eV (29% of the mean size) in rev-vdW-DF2, 0.49 (43%) in r²SCAN+rVV10, 0.33 (29%) in optB88-vdW and 0.29 (25%) in RPBE. In rev-vdW-DF2, all of them were too strong. RPBE's error is mostly that of NH₃ and two alkanes, which it binds too weakly or not at all. In rev-vdW-DF2, 7 differences between them of over 0.2 eV (0.61 on average) were 25% off, and 100% had the right sign. So rev-vdW-DF2 missed our pass mark (0.2 eV and 25%, with differences under 50% off and 85% right in sign). Trends between faces are barely tested. No measured case had a halogen, a precursor or a large ligand, or was on Mo or a compound.", "That check is of clean faces. Among spectators only two values were checked, water's binding among O on Ru and CO's barrier to burning among O on Rh (with 0.44 of a layer, against the measured 0.5), and the mean absolute error was 0.18 eV (20% of the mean size) in rev-vdW-DF2, 0.33 (37%) in r²SCAN+rVV10, 0.18 (21%) in optB88-vdW and 0.27 (30%) in RPBE. These are too few for a pass.", "A lower arrangement may exist. A fragment that is no step's reactant has seldom had such a start.", "Of 161 random states and tops on covered faces, a search twice as long from another seed found one lower by over 0.1 eV for 29 (18%), by 1.12 eV at most, and only a higher one for 25. It found one for 1 of the 2 that had none.", "In 14 random cases with no spin in the narrower cells, VASP's r²SCAN+rVV10 gave the saddles' heights over their two ends within 0.008 eV of this program's on average (1.0% of their mean size), and 0.04 eV at worst."], "search": "The learned potential PET-MAD relaxed 32 starts. Another learned potential relaxed the lowest again, with more starts. DFT relaxed 3 of the proposed structures.", "reaction": "I(g) → I*", "its_energy_eV": {"covered": {"rev-vdW-DF2": -2.49, "r²SCAN+rVV10": -2.6, "optB88-vdW": -2.5, "RPBE": -2.05, "range": "0.55 eV, 23% of their mean size (0.11 eV without RPBE)", "signs": "agree"}, "clean": {"rev-vdW-DF2": -2.56, "r²SCAN+rVV10": -2.55, "optB88-vdW": -2.55, "RPBE": -2.02}}, "rise_from_the_clean_face_eV": {"rev-vdW-DF2": 0.07, "r²SCAN+rVV10": -0.05, "optB88-vdW": 0.05, "RPBE": -0.03, "range": "0.12 eV, of values near zero (0.12 eV without RPBE)", "signs": "differ"}, "in_rev-vdW-DF2": {"bonded": "I to 1 Si", "bonded_on_the_clean_face": "I to 1 Mo and 1 Si", "bonds_to_the_slab_Å": {"I1–Si(l)": [2.49]}, "bader_charge_e": -0.42, "work_function_eV": {"the_layer_alone": 4.97, "with_it": 4.99}, "structure_Å": "I1 0.00 0.00 3.62; Si(l) 1.14 0.10 1.40"}, "run_times": ["a search for a fragment's layers with the learned potential PET-MAD (104 atoms): 2,033 s on 16 vCPUs (AMD EPYC).", "anneals by molecular dynamics, and relaxations with a learned potential, and not DFT (84 atoms): 94 s on one shared H100.", "relaxations with a learned potential, and not DFT, 2 runs (84 to 85 atoms): 1 to 5 s each on one shared H100.", "rev-vdW-DF2 relaxation of a slab in our DFT code, 7 runs (84 to 85 atoms): 54 to 118 s each on 16 vCPUs (AMD EPYC).", "rev-vdW-DF2 single point on a slab in our DFT code, with a search for lower electronic states, 3 runs (84 to 85 atoms): 26 to 394 s each on 16 vCPUs (AMD EPYC).", "a search for a fragment's poses with the learned potential PET-MAD (85 atoms): 87 s on 16 vCPUs (AMD EPYC).", "r²SCAN+rVV10 single point on a slab in our DFT code, with a search for lower electronic states, 2 runs (84 to 85 atoms): 130 to 251 s each on 16 vCPUs (AMD EPYC).", "optB88-vdW single point on a slab in our DFT code, with a search for lower electronic states, 2 runs (84 to 85 atoms): 60 to 61 s each on 16 vCPUs (AMD EPYC).", "RPBE single point on a slab in our DFT code, with a search for lower electronic states, 2 runs (84 to 85 atoms): 43 to 68 s each on 16 vCPUs (AMD EPYC).", "rev-vdW-DF2 force constants of an adsorbate by finite differences in our DFT code (85 atoms): 90 s on 16 vCPUs (AMD EPYC)."]}